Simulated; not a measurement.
{"formula": "Y3SbO7", "space_group": "Cmcm", "property": "electronic permittivity and Born charges", "method": {"name": "HSE06 perturbation theory, with the ions held, on the structure from r²SCAN", "program": "dft", "known_error": "In our tests of HSE06 on 19 crystals without moments, the electronic permittivity was typically 2% from the measured one, and at worst 35% too low."}, "notes": ["The indices and the reflectance, at normal incidence, hold well below the gap and above the vibrations, and the polarisability is by Clausius and Mossotti's relation. A single permittivity is a mean over directions, and the single index and the reflectance follow from the mean electronic permittivity. The principal indices are listed lowest first, and the birefringence is their spread.", "Tensors have x along a and y in the plane of a and b, and a Born tensor is that of the atom at its site's listed position, with a row for each direction of the field. An element's sites are numbered in the structure's order.", "The structure's stability wasn't tested in HSE06.", "The values leave out spin–orbit coupling.", "The remaining notes are on the crystal's structure and ground state.", "The gap in r²SCAN is typically 20 to 30% too narrow, by our tests."], "caution": "The crystal's structure or ground state is in some doubt; see the notes after the results.", "values": {"electronic_permittivity": 3.74, "refractive_index": 1.93, "principal_refractive_indices": [1.929, 1.935, 1.936], "birefringence": 0.007, "reflectance_below_the_gap": 0.101, "electronic_polarisability_Å3_per_formula_unit": 16.6, "electronic_permittivity_tensor": [[3.75, 0, 0], [0, 3.75, 0], [0, 0, 3.72]], "born_charges_e": [{"site": "Y1", "mean": 3.85, "tensor": [[3.7, 0, 0], [0, 3.64, 0.12], [0, 0.04, 4.23]]}, {"site": "Y2", "mean": 3.79, "tensor": [[3.68, 0.14, 0], [0.27, 3.98, 0], [0, 0, 3.7]]}, {"site": "Sb", "mean": 4.81, "tensor": [[4.91, 0, 0], [0, 4.71, -0.32], [0, -0.69, 4.82]]}, {"site": "O1", "mean": -2.56, "tensor": [[-2.68, 0, 0], [0, -2.67, 0], [0, 0, -2.35]]}, {"site": "O2", "mean": -2.25, "tensor": [[-1.69, 0, 0], [0, -2.01, 0], [0, 0, -3.04]]}, {"site": "O3", "mean": -2.54, "tensor": [[-2.75, 0, 0], [0, -2.39, 0], [0, 0, -2.5]]}, {"site": "O4", "mean": -2.22, "tensor": [[-2.21, 0.42, -0.1], [0.39, -2.31, 0.14], [-0.17, 0.21, -2.14]]}]}, "structure": {"cell": {"a": 7.421, "b": 10.495, "c": 7.462}, "sites": [["Y", "4a", 0, 0, 0], ["Y", "8g", 0.2343, 0.2657, 0.25], ["Sb", "4b", 0, 0.5, 0], ["O", "4c", 0, 0.1377, 0.25], ["O", "4c", 0, 0.4321, 0.25], ["O", "4c", 0, 0.8704, 0.25], ["O", "16h", 0.196, 0.3755, 0.53]], "relaxed_in": "r²SCAN", "starting_structure": "a calculated one from the Materials Project"}, "ground_state": {"method": "r²SCAN", "program": "dft", "energy_above_hull_meV_per_atom": 0, "magnetic_order": "none"}, "notes_on_the_results": {"notes": ["The field's k-mesh was a little too coarse. So the response is corrected by two thirds of the change that r²SCAN shows from that mesh to a converged one, since HSE06's electronic permittivity changed by about that share in our tests. Uncorrected, its mean is 3.69.", "The remaining notes are on the crystal's structure and ground state.", "Learned potentials relaxed some other structures of this formula and put them higher, and DFT didn't calculate them, so one may still be lower."]}, "run_times": {"this_property": ["HSE06 single point (22 atoms, 8 k-points): 26 s on 16 vCPUs (AMD EPYC).", "HSE06 DFPT permittivity and Born charges with their ground state (22 atoms, 8 k-points): 6.0 min on 16 vCPUs (AMD EPYC).", "r²SCAN DFPT permittivity and Born charges with their ground state (22 atoms, 8 k-points): 3.8 min on 4 vCPUs (Intel Xeon).", "r²SCAN DFPT permittivity and Born charges with their ground state (22 atoms, 36 k-points, 144-point k-mesh for the field's response in a reduced basis): 1.7 min on 16 vCPUs (AMD EPYC).", "Together these used 2.4 vCPU-hours."]}}